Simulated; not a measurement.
{"formula": "LaAgAu", "space_group": "Pmma", "property": "plasma frequency and Fermi velocity", "method": {"name": "r²SCAN", "program": "The DFT code and BoltzTraP2 26.3.1", "known_error": "In our tests on 28 metals, its plasma frequencies missed the measured ones by 13% in the median and were mostly too high, most of all in the magnets Fe and FeSn, at 1.7 and 2.6 times the measured."}, "notes": ["BoltzTraP2 interpolated the bands from 1560 irreducible k-points. The sums over the Fermi surface are at 300 K, without spin–orbit coupling. The plasma frequency is Drude's, unscreened. All electrons are taken to have one mean free path λ, which isn't calculated. Correlations that make electrons heavier are left out."], "caution": "The crystal's structure or ground state is in some doubt; see the notes after the results.", "structure": {"cell": {"a": 4.743, "b": 3.726, "c": 8.347}, "sites": [["La", "2e", 0.25, 0, 0.2316], ["Ag", "2f", 0.25, 0.5, 0.579], ["Au", "2f", 0.25, 0.5, 0.9092]], "relaxed_in": "r²SCAN", "starting_structure": "a calculated one from the Open Quantum Materials Database"}, "values": {"plasma_frequency_eV": 4.19, "rms_fermi_velocity_1e5_m_per_s": 4.63, "resistivity_times_mean_free_path_1e-16_ohm_m2": 14.3, "lowest_plasma_frequency_eV": 3.76, "highest_plasma_frequency_eV": 4.59, "resistivity_times_mean_free_path_along_best_axis_1e-16_ohm_m2": 11.4, "resistivity_times_mean_free_path_along_worst_axis_1e-16_ohm_m2": 19.0}, "ground_state": {"method": "r²SCAN", "program": "dft", "energy_above_hull_meV_per_atom": 20, "magnetic_order": "none"}, "notes_on_the_results": {"notes": ["The plasma frequency is 4.59 eV along a, 4.17 along c and 3.76 along b, with a root mean square of 4.19. On their own k-mesh, these sums have 0.77 states per eV and atom at the Fermi level.", "The resistivity times λ is 11.4 × 10⁻¹⁶ Ω m² along a, 14.4 along c and 19.0 along b, with a harmonic mean of 14.3.", "The remaining notes are on the crystal's structure and ground state.", "The crystal lies 20 meV per atom above another structure of this formula, one from our own calculations in space group P-62m."]}, "run_times": {"this_property": ["r²SCAN single point with band energies (6 atoms, 320 k-points, bands at 100 k-points): 24 s on 4 vCPUs (AMD EPYC).", "r²SCAN single point with band energies, 7 runs (6 atoms, 320 k-points): from 8 s (bands at 245 k-points) to 18 s (bands at 602 k-points) on 16 vCPUs, summing to 89 s.", "BoltzTraP2, band interpolation and Boltzmann transport, 4 runs (6 atoms, 6 bands): from 8 s (245 irreducible k-points) to 22 s (1,560 irreducible k-points) on 4 vCPUs (AMD EPYC), summing to 51 s.", "Together these used 29 vCPU-minutes."]}}